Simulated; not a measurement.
{"formula": "Ti2GaN", "space_group": "P6_3/mmc", "property": "relaxed structure and ground state", "method": {"name": "r²SCAN+D3", "program": "dft", "in_general": "The crystal is relaxed with density functional theory in a plane-wave PAW code, using r²SCAN+D3, with spin. That is r²SCAN, a meta-GGA functional, with the D3(BJ) correction for dispersion forces. DFT starts from a learned potential's guess (PET-MAD or PET-OMat) where that lies near the starting structure, and from the starting structure too where the guess goes far. A few collinear magnetic orders are tried wherever a moment survives, and the relaxation keeps the starting symmetry unless such an order lowers it. All this is at 0 K, for perfectly ordered crystals, without zero-point energy, spin–orbit coupling or a Hubbard U. D3 adds an attraction between pairs of atoms, whose strength goes by their elements and their numbers of neighbours. It is used with Becke–Johnson damping and without its three-body term. D4 has one, but its pair terms differ too, since they depend on charges and have other fitted numbers. In the binding between layers, chains or molecules, that difference outweighed the triples in about half of 38 crystals that we compared. For some elements the pairs' strength can change abruptly with the number of neighbours, which put steps of up to 75 meV per atom in the energies of their measured crystals as we scaled the cells. Such steps turned up with Cr, Mn, Fe, Co, Ni, Ge, Mo, Tc, Ru, Pd, In, Sn, W, Re, Tl and Pb, though seldom with some of them."}, "values": {"volume_Å3_per_atom": 12.69, "density_g_per_cm3": 5.87, "formation_energy_eV_per_atom": -1.367, "band_gap_eV": 0.0, "magnetic_order": "none"}, "structure": {"cell": {"a": 2.982, "c": 13.182}, "sites": [["Ti", "4f", "1/3", "2/3", 0.5873], ["Ga", "2c", "1/3", "2/3", 0.25], ["N", "2a", 0, 0, 0]], "relaxed_in": "r²SCAN+D3", "starting_structure": "a calculated one from the Materials Project", "before_relaxation": {"space_group": "P6_3/mmc", "cell": {"a": 3.001, "c": 13.27}, "sites": [["Ti", "4f", "1/3", "2/3", 0.5872], ["Ga", "2c", "1/3", "2/3", 0.25], ["N", "2a", 0, 0, 0]]}}, "notes_on_the_results": {"notes": ["Relaxed Ti₂GaN: space group P6_3/mmc, 8 atoms in the primitive cell, 12.69 Å³ per atom, 5.87 g/cm³", "Neighbours: Ti has 3 N at 2.07 Å, 3 Ga at 2.75 Å and 9 Ti (3 at 2.87 and 6 at 2.98 Å). Ga has 6 Ti at 2.75 Å and 6 Ga at 2.98 Å [anticuboctahedron]. N has 6 Ti at 2.07 Å [NTi₆ octahedron].", "Formation energy: −1.367 eV per atom, from ω-Ti (space group P6/mmm; r²SCAN+D3 puts this form 22 meV per atom lower than hcp Ti), α-Ga (space group Cmce) and N₂ molecules.", "Magnetism: no moments. No lower state came from starting with parallel spins.", "Band gap (r²SCAN+D3): none, so it is a metal. The density of states at the Fermi level, averaged over about 0.1 eV, is 0.40 per eV per atom."]}, "run_times": {"this_calculation": ["r²SCAN+D3 single point, 5 runs (8 atoms): from 4 s (432 k-points, light settings) to 8 s (1,156 k-points) on 4 vCPUs (AMD EPYC), summing to 32 s.", "r²SCAN+D3 relaxation (8 atoms, 432 k-points, 5 steps): 9 s on 4 vCPUs (AMD EPYC).", "r²SCAN+D3 relaxation (8 atoms, 1,156 k-points, 4 steps): 5 s on 16 vCPUs (AMD EPYC).", "r²SCAN+D3 single point with band energies (8 atoms, 507 k-points, bands at 174 k-points): 9 s on 4 vCPUs (AMD EPYC).", "s-dftd3, D3 dispersion energies at several volumes (8 atoms): 1 s on 4 vCPUs (Intel Xeon).", "Together these used 4.7 vCPU-minutes."]}}